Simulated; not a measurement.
{"step": "cyclo[CCCH2CH2CHCHCHCH2]* → cyclo[CCCH2CHCHCHCHCH2]* + H*", "face": "IrAl(110)", "about": "Part of a network of reactions for the thermal atomic layer deposition of IrAl on itself. The slab was cut from the crystal at rev-vdW-DF2's lattice (a = 3.006 Å), and is 6.5 Å thick, with its lowest 50% of atoms held and Al and Ir outermost. In rev-vdW-DF2 it had the lowest surface energy, by only 1 to 3%, of 8 endings of 5 low-index faces that aren't polar, each in its smallest cell, at chemical potentials midway between those of the film's equilibria with its two neighbouring solids. In rev-vdW-DF2's tests of this slab with Cl, CO and an adatom, a finer k-mesh than the energies' moved an energy of adsorption by up to 0.04 eV (2.2%), a wider cell (where the site was the same) by 0.02 eV (1.0%), and more held layers by 0.08 eV (4.1%), where the percentages are of those energies' mean size.", "method": "Plane-wave PAW DFT in our DFT code. rev-vdW-DF2 made the structures and vibrations, from starts that learned potentials proposed, and r²SCAN+rVV10, optB88-vdW and RPBE are single points on those structures. optB88-vdW is close kin to rev-vdW-DF2, so their agreement shows little, and RPBE has no dispersion, so it binds large fragments too weakly. A star marks what is adsorbed. Each fragment is alone in its cell on a clean face, where a film that grows is crowded and rough. Energies are electronic, with no zero-point energy unless they say so. The slab is Al32Ir32, with its lowest 32 atoms held, in a cell of 1.02 nm² by 22.5 Å, with a dipole correction. Its k-mesh is 2×2 shifted for structures and 3×3 for energies, which are extrapolated from a Gaussian smearing of 0.2 eV. Each energy had a search for lower electronic states. rev-vdW-DF2's also tested for a magnet, and the other methods have spin only where it found one. Wavenumbers are with the slab held still, so by the reduced mass the stretch of a bond to one of its atoms is too low, by up to about half where that atom is much the lighter. Reactants and products are each at their lowest found, and apart, from runs that aren't among those timed here. Atoms count as bonded within 1.22 times the sum of their covalent radii plus 0.1 Å, and hollows of different stacking aren't told apart.", "search": "The learned potential PET-MAD began 18 scans and 40 guesses with the bonds half made, and refined the lowest, which it also tried at 24 other places. Another learned potential climbed from 32 copies of the lowest tops. DFT tried 3 of the lowest paths, and a lower one may exist. Moves between sites and conformers are taken to be faster than the step. One calculator jumped between all these structures, which is the likely cause of any warning on its trajectory's energy.", "known_errors": ["Against 15 barriers of small molecules on Ru, Rh, Ir and NiAl, derived from measurements (three are those of functionals that match molecular beams, one of them RPBE), the mean absolute error was 0.41 eV (46% of the mean size) in rev-vdW-DF2, 0.50 (55%) in r²SCAN+rVV10, 0.35 (39%) in optB88-vdW and 0.16 (18%) in RPBE. On average rev-vdW-DF2 put the 7 from the gas 0.56 eV (77%) too low, the 5 splittings on the surface 0.29 eV (31%) too low and the 3 recombinations 0.28 eV (22%) too high. In rev-vdW-DF2, 29 differences between them of over 0.2 eV (0.87 on average) were 58% off, and 86% had the right sign. So rev-vdW-DF2 missed our pass mark (0.2 eV and 25%, with differences under 50% off and 85% right in sign). RPBE met it. Trends between faces are barely tested. No measured case had a halogen, a precursor or a large ligand, or was on Mo or a silicide.", "A random 162 steps were searched again on PET-MAD alone, about three times as hard and from another seed. In rev-vdW-DF2 its top was over 0.1 eV lower (about 14% of a typical barrier) in 24, and that much higher in 11. Only 10 of the lower ones were converged saddles that lead to the products, and those were at most 0.5 eV lower.", "As a test of the program alone, VASP made r²SCAN+rVV10 single points on the same structures for 1099 steps of smaller fragments without spin. Its barriers differed from our DFT code's by a mean 0.004 eV (0.6% of their mean size), and by at most 0.03."], "outcome": "The top is a saddle that was converged on DFT's forces, with a negative curvature along its mode. DFT relaxations from its two sides gave the structures before and after it. Those could stop at 0.05 eV/Å, so either may be a shelf and no true minimum.", "top_above_the_reactants_eV": {"rev-vdW-DF2": 0.82, "r²SCAN+rVV10": 0.82, "optB88-vdW": 0.78, "RPBE": 0.81, "range": "0.04 eV, 5% of their mean size (0.04 eV without RPBE)"}, "reaction_energy_eV": {"rev-vdW-DF2": -0.54, "r²SCAN+rVV10": -0.68, "optB88-vdW": -0.45, "RPBE": -0.44, "range": "0.24 eV, 45% of their mean size (0.23 eV without RPBE)", "signs": "agree"}, "rates": {"about": "By transition-state theory, at kT/h over the highest in free energy of the top and the two sides, with no tunnelling, diffusion or count of equivalent paths. Where two fragments meet, a constant is per site, and is to be multiplied by both coverages. The adsorbate's atoms vibrate harmonically on a rigid slab, with imaginary modes and those under 50 cm⁻¹ raised to that, which understates the entropy of what is loosely bound.", "°C": [200, 300, 400], "forward": {"rev-vdW-DF2_zero_point_change_to_the_top_eV": -0.16, "rev-vdW-DF2_prefactor_over_the_top_at_300_°C_per_s": "1.2e+13", "log10_rate_constant_per_s": {"rev-vdW-DF2": [6.0, 7.3, 8.2], "r²SCAN+rVV10": [6.0, 7.3, 8.2], "optB88-vdW": [6.4, 7.6, 8.5], "RPBE": [6.1, 7.4, 8.3], "range": [0.4, 0.3, 0.3], "range_without_RPBE": [0.4, 0.3, 0.3]}}, "backward": {"rev-vdW-DF2_zero_point_change_to_the_top_eV": -0.04, "rev-vdW-DF2_prefactor_over_the_top_at_300_°C_per_s": "7.8e+12", "log10_rate_constant_per_s": {"rev-vdW-DF2": [-1.2, 1.3, 3.1], "r²SCAN+rVV10": [-2.7, 0.1, 2.0], "optB88-vdW": [0.3, 2.5, 4.1], "RPBE": [0.1, 2.3, 3.9], "range": [3.0, 2.4, 2.1], "range_without_RPBE": [3.0, 2.4, 2.1]}}}, "in_rev-vdW-DF2": {"apart": {"cyclo[CCCH2CH2CHCHCHCH2]*": "C to 1 Al and 1 Ir (×2); C to 1 Ir (×3)", "cyclo[CCCH2CHCHCHCHCH2]*": "C to 1 Al and 1 Ir (×2); C to 1 Ir (×4)", "H*": "H to 1 Ir"}, "along_the_path": {"before": {"eV_against_the_top_on_the_structures_mesh": -0.31, "parting_C6–H7_Å": 1.12, "bonded": "C to 2 Al and 1 Ir (×2); C to 1 Ir"}, "top": {"eV_against_the_top_on_the_structures_mesh": 0.0, "parting_C6–H7_Å": 1.52, "bonded": "C to 2 Al and 1 Ir (×2); H to 1 Ir; C to 1 Ir"}, "after": {"eV_against_the_top_on_the_structures_mesh": -0.24, "parting_C6–H7_Å": 2.32, "bonded": "C to 2 Al and 1 Ir (×2); H to 1 Ir; C to 1 Ir (×2)"}}, "at_the_top": {"bonds_to_the_slab_Å": {"C1–Ir(s)": [2.11], "C1–Al(s)": [2.23, 2.46], "C2–Al(s)": [2.16, 2.51], "C2–Ir(s)": [2.18], "H7–Ir(s)": [1.72], "C13–Ir(s)": [2.28]}, "own_bonds_Å": {"C1–C2": 1.4, "C2–C3": 1.53, "C3–C6": 1.53, "C6–C9": 1.41, "C9–C11": 1.42, "C11–C13": 1.43, "C1–C15": 1.52, "C13–C15": 1.54}, "bader_charge_e": -0.98, "bader_charges_e": {"C1": -0.48, "C2": -0.51, "C3": 0.06, "C6": -0.04, "C9": -0.04, "C11": -0.08, "C13": -0.09, "C15": 0.05}, "work_function_eV": {"clean": 5.22, "with_it": 4.2}, "d_band_centre_of_the_bonded_atoms_when_clean_eV": -1.69, "largest_move_of_a_slab_atom_Å": 0.25, "wavenumbers_cm-1": "428i 97 129 182 188 264 303 333 349 383 435 477 529 578 597 639 693 770 776 800 821 855 867 896 924 940 1002 1030 1052 1137 1152 1186 1244 1246 1257 1316 1342 1361 1397 1407 1433 1450 1549 2898 2925 2983 2994 3000 3014 3030 3049", "structure_Å": "C1 0.00 0.00 1.37; C2 -1.18 0.75 1.43; C3 -2.06 0.61 2.68; H4 -1.44 0.72 3.59; H5 -2.78 1.44 2.70; C6 -2.86 -0.68 2.79; H7 -3.53 -0.68 1.42; H8 -3.81 -0.51 3.32; C9 -2.47 -2.04 2.87; H10 -3.31 -2.68 3.17; C11 -1.36 -2.80 2.44; H12 -1.50 -3.88 2.55; C13 -0.01 -2.41 2.13; H14 0.72 -3.14 2.48; C15 0.40 -0.96 2.48; H16 1.49 -0.92 2.60; H17 -0.05 -0.70 3.45; Al(s) 0.45 1.99 -0.01; Al(s) -1.41 -0.61 -0.24; Ir(s) 1.27 -0.49 -0.24; Ir(s) -2.16 1.87 -0.16; Ir(s) -3.98 -0.52 -0.22; Ir(s) -0.43 -2.95 -0.04"}}, "run_times": ["a search for a fragment's poses with the learned potential PET-MAD (81 atoms): 465 s on 16 vCPUs (Intel Xeon).", "a search for a step's saddles with the learned potential PET-MAD (81 atoms): 451 s on 16 vCPUs (AMD EPYC).", "rev-vdW-DF2 search for a saddle and its ends in our DFT code, with the learned potential PET-MAD choosing the steps (81 atoms): 1,152 s on 16 vCPUs (Intel Xeon).", "rev-vdW-DF2 relaxation of a slab in our DFT code (64 atoms): 18 s on 16 vCPUs (AMD EPYC).", "rev-vdW-DF2 single point on a slab in our DFT code, with a search for lower electronic states, 3 runs (64 to 81 atoms): 18 to 175 s each on 16 vCPUs (AMD EPYC).", "r²SCAN+rVV10 single point on a slab in our DFT code, with a search for lower electronic states, 2 runs (64 to 81 atoms): 67 to 130 s each on 16 vCPUs (AMD EPYC).", "optB88-vdW single point on a slab in our DFT code, with a search for lower electronic states, 2 runs (64 to 81 atoms): 24 to 36 s each on 16 vCPUs (AMD EPYC).", "RPBE single point on a slab in our DFT code, with a search for lower electronic states, 2 runs (64 to 81 atoms): 18 to 63 s each on 16 vCPUs (AMD EPYC, Intel Xeon).", "searches for saddles and their ends with a learned potential, and not DFT (81 atoms): 17 s on one shared H100.", "rev-vdW-DF2 force constants of an adsorbate by finite differences in our DFT code, 3 runs (81 atoms): 301 to 633 s each on 16 vCPUs (AMD EPYC, Intel Xeon)."]}